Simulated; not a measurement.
{"formula": "Ag2Ga2Te3Se", "space_group": "C2", "property": "point defect", "of": {"defect": "Te on Se's site"}, "method": {"name": "HSE06 supercell at one k-point, with the atoms held where r²SCAN+rVV10 left them after a search in PBEsol, and corrected for its size", "program": "VASP 6.6.1, with our DFT code for the band gap and the permittivities, and pydefect 0.10.1 for the correction", "known_error": "This sort of defect wasn't checked systematically, but donors' levels deeper than 0.1 eV were 0.3 eV from measured ones on average, and anion vacancies' 0.5 eV."}, "notes": ["Charges from +2 to −2 were calculated, in a supercell of 48 atoms whose images lie 11.6 Å apart. There, at one mean-value k-point, away from Γ, VASP relaxed 15 defect structures with PBEsol, and then, with r²SCAN+rVV10, the best at each charge that the defect held. A relaxation stops, often at its first step in the second functional, once it is predicted to gain under 4 meV more in the first or 8 meV in the second, and that gain is counted. One that runs out of steps may have up to 50 meV left. The size correction (after Kumagai and Oba) uses a static permittivity of 11.6 to 12.0 by axis.", "An electron that might trap itself beside it wasn't sought. Only the nearest neighbours are listed, so longer bonds may be left out.", "The remaining notes are on the crystal's structure and ground state.", "r²SCAN+rVV10 puts Cu's and Ag's filled d levels too high, so such a compound's gap is typically 0.6 to 1.1 eV too narrow, and can close.", "With spin–orbit coupling a gap in r²SCAN+rVV10 is usually too narrow, so it needn't be nearer the real one than the gap without."], "structure": {"cell": {"a": 13.197, "b": 6.291, "c": 6.198, "beta": 117.02}, "sites": [["Ag", "4c", 0.1179, 0, 0.857], ["Ga", "4c", 0.1218, 0.4778, 0.3822], ["Te", "2a", 0, 0.7118, 0], ["Te", "4c", 0.2499, 0.7345, 0.7341], ["Se", "2b", 0, 0.2663, 0.5]], "relaxed_in": "r²SCAN+rVV10", "starting_structure": "a calculated one from the Open Quantum Materials Database"}, "values": {"host_band_gap_eV": 1.26, "stable_charges": [0], "transition_levels": []}, "ground_state": {"method": "r²SCAN+rVV10", "program": "our DFT code", "energy_above_hull_meV_per_atom": 9, "magnetic_order": "none"}, "notes_on_the_results": {"notes": ["VASP then ran HSE06 on one of the defect's structures and on the perfect cell, with the atoms held. Those are the states that were stable in r²SCAN or might become so, and the hybrid hasn't tested any other charge. The valence-band top is the perfect cell's highest level, moved by r²SCAN's step from its k-point to the true top, and the gap of 1.3 eV is HSE06's by our DFT code. These values leave out spin–orbit coupling, which narrows the ground state's gap by 0.14 eV.", "The defect is neutral at every Fermi level, with no level found in the gap. No positive state was found to be stable in the gap. No negative state was found to be stable in the gap.", "Counting from the valence-band top, the study from r²SCAN+rVV10's energies, in the same gap, has no level in the gap.", "At a charge of 0, it has 2 Ga at 2.60 Å and 2 Ag at 2.75 Å, where Se had 2 Ga at 2.44 Å and 2 Ag at 2.65 Å."]}, "run_times": {"this_property": ["Our DFT code, r²SCAN single point, 2 runs (8 atoms): 12 s (48 k-points) and 27 s (180 k-points) on 4 vCPUs (AMD EPYC).", "Our DFT code, r²SCAN single point with band energies (8 atoms, 120 k-points, bands at 157 k-points): 16 s on 16 vCPUs (AMD EPYC).", "Our DFT code, r²SCAN single point with band energies, 2 runs (8 atoms): 22 s (120 k-points, bands at 5 k-points) and 23 s (75 k-points, bands at 4 k-points) on 4 vCPUs (AMD EPYC).", "Our DFT code, HSE06 single point with band energies (8 atoms, 75 k-points, bands at 1 k-point): 2.2 min on 16 vCPUs (AMD EPYC).", "Our DFT code, HSE06 single point (8 atoms, 75 k-points): 2.1 min on 16 vCPUs (AMD EPYC).", "Our DFT code, r²SCAN DFPT Γ-point phonons, permittivity and Born charges with their ground state (8 atoms, 180 k-points, further k-points of its own for the field's response): 4.6 min on 16 vCPUs (AMD EPYC).", "pydefect, finite-size charge corrections, 12 runs: 2 to 3 s each on 4 vCPUs (AMD EPYC), summing to 33 s.", "Its runs, timed or not, include those on the perfect crystal, and the semilocal search for the defect's structures."]}}